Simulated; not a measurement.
{"material": "amorphous Si₄₄Ge₁₉Te₃₇", "family": "selector and phase-change alloys", "design": {"base": "Si", "second": "Te", "second_percent": 37, "third": "Ge", "third_percent": 19, "fourth": null, "fourth_percent": 0}, "nominal_atomic_percent": {"Ge": 19.0, "Si": 44.0, "Te": 37.0}, "method": "A learned potential (a NEP) cooled 6 melts of about 100 atoms (starting temperature 1200 K) at 0.7 K/ps, under 0.3 GPa, and another, PET-MAD, annealed them. r²SCAN+rVV10 then relaxed each glass's atoms and volume at 0 K. The melts were cooled under a load, which was chosen to bring six trial glasses near their measured densities. So fast a quench leaves more disorder than a real glass has, and the composition may really crystallise or unmix. VASP then calculated the cells in r²SCAN+rVV10 at one k-point, without spin. A learned potential proposes how the ions follow a strain or a field, and directions in which it slides are pinned. That can leave one cell's modulus a fifth too high. The moduli are Voigt's averages, an upper bound. Neighbours are counted within 0.4 Å of the sum of their covalent radii but not across four-membered rings, and their means are over the atoms. The mean bond length averages each kind of bond's median. The formation energy is from the elements' crystals and molecules, with no correction. The electrons' responses are plain r²SCAN's. The spectrum is of independent electrons on a finer mesh, with the empty bands raised by HSE06's shift. Tauc's line is fitted where α is 100,000 to 400,000 per cm. The index is at 1550 nm, from that spectrum alone. The index leaves out the defects' absorption, below the Tauc gap or under 0.25 eV in r²SCAN. A nearly gapless cell's index can be a fifth from the others'.", "check_against_measurements": {"summary": "Against measurements on chalcogenide films and glasses, this method's mean error, and its root-mean-square error in a change, were: density 3% low and 4% (32 cases, and 1 with no value); Young's modulus 14% low and 20% (32 cases); index 7% high and 11% (18 cases); dielectric constant κ 4% high and 24% (8 cases, and 2 with no value); Tauc gap 22% low and 29% (27 cases). Over amorphous materials of all sorts, they were 1% high and 2% for 50 bond lengths, and 1% high and 13% for 53 coordination numbers. Between like materials the Tauc gap did no better than predicting no change. There were too few cases to judge dielectric constant κ. No formation energy or thermal conductivity was compared.", "properties": {"density": {"bar": "met", "least_change_taken_as_resolved": "10%"}, "Young's modulus": {"bar": "missed, with an error in a change of 20%, against a bar of 13% and 44% for predicting no change", "least_change_taken_as_resolved": "22%"}, "refractive index": {"bar": "missed, with an error in a change of 11%, against a bar of 3.5% and 22% for predicting no change", "least_change_taken_as_resolved": "13%"}, "mean bond length": {"bar": "missed, with an error in a change of 2.7% among films, against a bar of 2% and 22% for predicting no change", "least_change_taken_as_resolved": "4%"}, "mean coordination number": {"bar": "missed, with an error in a change of 13% (15% among films), against a bar of 10% and 69% for predicting no change", "least_change_taken_as_resolved": "17%"}}, "failed": {"Tauc gap, between like materials": "an error in a change of 29%, against a bar of 9% and 24% for predicting no change"}}, "remarks": ["Tauc's line is fitted to the cells' mean r²SCAN spectrum of independent electrons, raised by that much, where α is 100,000 to 400,000 cm⁻¹."], "density_g_per_cm3": {"mean": 4.236, "standard_error": 0.028, "cells": 6}, "youngs_modulus_gpa": {"mean": 39.446, "standard_error": 2.095, "cells": 6}, "refractive_index": {"mean": 3.874, "standard_error": 0.098, "cells": 4}, "static_dielectric_constant": {"mean": 15.675, "standard_error": 0.441, "cells": 4}, "tauc_gap_ev": {"mean": 0.801, "standard_error": 0.079, "cells": 4}, "mean_coordination": {"mean": 3.25, "standard_error": 0.007, "cells": 6}, "mean_bond_length_angstrom": {"mean": 2.491, "standard_error": 0.003, "cells": 6}, "formation_energy_ev_per_atom": {"mean": 0.104, "standard_error": 0.003, "cells": 6}, "neighbours": {"Ge": {"Ge": {"number": 0.93, "median_distance_angstrom": 2.505}, "Si": {"number": 1.395, "median_distance_angstrom": 2.417}, "Te": {"number": 1.325, "median_distance_angstrom": 2.706}}, "Si": {"Ge": {"number": 0.602, "median_distance_angstrom": 2.417}, "Si": {"number": 2.174, "median_distance_angstrom": 2.356}, "Te": {"number": 1.216, "median_distance_angstrom": 2.541}}, "Te": {"Ge": {"number": 0.68, "median_distance_angstrom": 2.706}, "Si": {"number": 1.446, "median_distance_angstrom": 2.541}, "Te": {"number": 0.036, "median_distance_angstrom": 2.782}}}, "spectrum": {"note": "Near and below the gap it includes the defect states that so fast a quench leaves.", "photon_energy_ev": [0.3, 0.8, 1.3, 1.8, 2.3, 2.8, 3.3, 3.8], "epsilon_2": [0.0, 1.641, 4.174, 6.64, 9.038, 11.653, 13.28, 14.822]}, "notes_on_the_results": {"remarks": ["HSE06's highest filled and lowest empty levels at Γ, which may be a defect's, lie 0.86, 0.65, 0.88, 0.85 eV apart in the cells. It puts the six levels on each side of the gap 0.34 eV further apart, on average, than r²SCAN does.", "The cells' own indices are 3.844, 4.144, 3.704, 3.789, and those cells' mean density is 4.260 g/cm³."]}, "run_times": ["melt and quench on a learned NEP in LAMMPS, and an anneal on PET-MAD-S 1.6, 6 runs (100 atoms): 935 to 1,302 s each on 4 vCPUs (AMD EPYC, Intel Xeon).", "r²SCAN+rVV10 relaxation in VASP, 6 runs (100 atoms): 281 to 980 s each on 16 vCPUs (AMD EPYC, Intel Xeon).", "r²SCAN response to a field in VASP, 4 runs (100 atoms): 1,963 to 2,495 s each on 16 vCPUs (AMD EPYC).", "r²SCAN+rVV10 force constants in VASP, 4 runs (100 atoms): 357 to 647 s each on 16 vCPUs (AMD EPYC, Intel Xeon).", "r²SCAN+rVV10 elastic constants in VASP, 6 runs (100 atoms): 648 to 1,230 s each on 16 vCPUs (AMD EPYC, Intel Xeon).", "HSE06 levels in VASP, 4 runs (100 atoms): 138 to 201 s each on 16 vCPUs (AMD EPYC, Intel Xeon).", "r²SCAN optical spectrum in VASP, 4 runs (100 atoms): 368 to 525 s each on 16 vCPUs (AMD EPYC, Intel Xeon)."]}